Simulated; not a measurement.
{"reaction": "ZrMe → Zr + Me", "what": "Loss of Me from methylzirconium as a radical, in the gas", "ligands": {"Me": "methyl"}, "about": "Each species is calculated as one uncharged molecule in vacuum, in its lowest form found, whatever its form in a real solid, liquid or vapour. Molecules are chosen to fill series, and some have never been made.", "series": ["Loss of Me from MMe as a radical, in the gas", "Loss of X from ZrX as a radical, in the gas", "Loss of Me from ZrMeₙ as a radical, in the gas"], "method": {"program": "The DFT code, in Gaussian basis sets, with all electrons and scalar relativity (X2C).", "structures": "Shapes, conformers and spins were searched with the learned potential OrbMol-v2. The lowest few of each spin were then relaxed in PBE0-D3(BJ), which also gave the harmonic vibrations. That used x2c-TZVPPall on C and H, and the energies' basis on other atoms.", "energies": "Single points on those structures, each with a search for lower electronic states, in x2c-TZVPPall (quadruple zeta from K on) with added diffuse functions, and with no counterpoise correction. Open shells are unrestricted, and so is a singlet where that lowers it. Each species has the spin that is lowest in ωB97M-V, which is the main method. ωB97M(2) is a double hybrid. Its second-order term can fail badly for a partly filled d shell, above all in the first row.", "CCSD(T)": "On restricted Hartree–Fock orbitals, in x2c-TZVPPall, plus MP2's change on going to x2c-QZVPPall with added diffuse functions. Hf to Hg instead have cc-pwCVTZ-PP and cc-pwCVQZ-PP, with core potentials. The valence is correlated, with any shells just under it, and the rest is frozen. It isn't extrapolated to a complete basis.", "thermal_terms": "An ideal gas at 1 bar, of rigid rotors with PBE0-D3(BJ)'s unscaled harmonic vibrations. The entropy of modes under about 100 cm⁻¹ is damped by Grimme's formula. Only one conformer counts, so entropies and free energies of floppy molecules are rough. All the methods share these terms, and the spin–orbit shift.", "charges_and_bond_orders": "Intrinsic charges and spin populations come from the DFT code's own form of intrinsic atomic orbitals, and bond orders are Wiberg–Mayer indices in similar orbitals.", "spin_orbit_coupling": "Only degenerate radicals' first-order lowering is counted, from their PBE0 orbitals, or for a free atom from the DFT code's built-in PBE atom."}, "check_against_measurements": "This reaction counts as unchecked, as the check had too few cases like it. On 30 measured transition metals' bond enthalpies (nearly all to F, Cl or methyl, and none of them to Zr or Hf), ωB97M-V is off by a mean of 18 kJ/mol (4.8%), and passes the marks that were set beforehand.", "check_of_the_search": "Of 139 random reactions that were searched again, with 2.5 times the effort and other random starts, 0 of 263 species and 2 of 32 saddles came out over 4 kJ/mol lower. The largest fall in a barrier was 41 kJ/mol (13%). The reaction enthalpies moved by a mean of 0.1 kJ/mol (0.04%). That leaves out 1 whose repeat hadn't ended.", "doubts": ["Zr has a degenerate ground state, whose spin–orbit lowering (about 9 kJ/mol to first order) is treated only roughly, and may be missed in part or wholly. Every method shares that error.", "Some of these results are doubtful; see the notes after them."], "products_less_reactants": {"enthalpy_at_298_K_kJ_per_mol": {"ωB97M-V": 249.6, "PBE0-D3(BJ)": 261.3, "r²SCAN-D4": 253.9, "ωB97M(2)": 248.1, "CCSD(T)": 247.3}, "agreement": "The 5 values agree on its sign. They span 14 kJ/mol, or 6% of ωB97M-V's.", "its_parts_kJ_per_mol": {"ωB97M-V electronic energy": 259.9, "spin–orbit shift": -7.6, "PBE0-D3(BJ) zero-point energy": -6.6, "heating to 298 K": 3.9}, "PBE0-D3(BJ)_entropy_at_298_K_J_per_mol_K": 106, "ωB97M-V_Gibbs_energy_at_1_bar_kJ_per_mol": {"298 K": 218, "500 K": 196, "700 K": 174}, "D3(BJ)_dispersion's_part_of_PBE0's_value_kJ_per_mol": 4.4}, "the_broken_bond_in_PBE0-D3(BJ)": {"ligand": "Me", "distances_Å": {"Zr–C": 2.158}, "bond_order": 1.01, "relaxed_force_constant_N_per_m": 191, "ligand's_intrinsic_charge_e": -0.32, "ligand's_Bader_charge_e": -0.54, "electronic_energy_to_part_the_unrelaxed_fragments_kJ_per_mol": 302, "their_relaxation_afterwards_kJ_per_mol": {"the rest": 0, "the ligand": -32}}, "ceilings_on_the_rate": {"method": "A rough ceiling, as no path was searched: the equilibrium constant, times the rate at which the two products would rejoin if every collision of hard spheres 5 Å across did so, and at most kT/h. A barrier to rejoining, a change of spin or the need to line up makes the real rate lower, perhaps by powers of ten. It's the forward rate alone, in the high-pressure limit, so a small molecule at a reactor's pressure can be far slower, and a surface far faster. The rates aren't checked against measurements, and an error of 10 kJ/mol changes one 8-fold at 300 °C. The methods share their entropies, whose error can be tenfold too, and isn't in the spread.", "200 °C": {"log10_of_the_rate_per_s": {"ωB97M-V": -12.0, "PBE0-D3(BJ)": -13.3, "r²SCAN-D4": -12.4, "ωB97M(2)": -11.8, "CCSD(T)": -11.7}, "spread_across_methods_in_powers_of_ten": 1.6, "in_ωB97M-V": {"set_by": "the products' parting", "ΔH_kJ_per_mol": 251, "log10_of_the_prefactor_of_exp(−ΔH/RT)_per_s": 15.7}}, "300 °C": {"log10_of_the_rate_per_s": {"ωB97M-V": -7.2, "PBE0-D3(BJ)": -8.2, "r²SCAN-D4": -7.6, "ωB97M(2)": -7.0, "CCSD(T)": -7.0}, "spread_across_methods_in_powers_of_ten": 1.3, "in_ωB97M-V": {"set_by": "the products' parting", "ΔH_kJ_per_mol": 252, "log10_of_the_prefactor_of_exp(−ΔH/RT)_per_s": 15.8}}, "400 °C": {"log10_of_the_rate_per_s": {"ωB97M-V": -3.8, "PBE0-D3(BJ)": -4.7, "r²SCAN-D4": -4.1, "ωB97M(2)": -3.7, "CCSD(T)": -3.6}, "spread_across_methods_in_powers_of_ten": 1.1, "in_ωB97M-V": {"set_by": "the products' parting", "ΔH_kJ_per_mol": 252, "log10_of_the_prefactor_of_exp(−ΔH/RT)_per_s": 15.8}}}, "species": [{"species": "ZrMe", "name": "methylzirconium", "formula": "CH3Zr", "spin": "doublet", "⟨S²⟩_in_ωB97M-V": 0.77, "spins_tried": ["doublet", "quartet"], "electronic_energies_of_other_low_spins_over_this_one_kJ_per_mol": {"quartet": {"ωB97M-V": 11.6, "PBE0-D3(BJ)": -12.9, "r²SCAN-D4": -14.8, "ωB97M(2)": 8.7}}, "starts_relaxed": {"by the learned potential": 34, "by DFT, until clearly higher": 10}, "in_PBE0-D3(BJ)": {"bonds_to_the_centre": [{"ligand": "Me", "count": 1, "distances_Å": {"Zr–C": 2.158}, "bond_order": 1.01, "relaxed_force_constant_N_per_m": 191, "ligand's_intrinsic_charge_e": -0.32}], "centre's_charge_e": {"intrinsic": 0.32, "Bader": 0.54}, "centre's_intrinsic_spin_population": 1.02, "dipole_moment_D": 0.96, "highest_filled_level_eV": -4.48, "orbital_gap_eV": 2.81, "zero_point_energy_kJ_per_mol": 84.8, "entropy_at_298_K_J_per_mol_K": 270, "strongest_harmonic_infrared_bands_[cm⁻¹,km/mol]": [[308, 3], [494, 48], [1116, 28], [1384, 4], [1397, 3]], "atoms_Å": "Zr 0.000 0.000 0.000; C -0.545 1.236 -1.684; H -1.535 1.658 -1.458; H -0.611 0.652 -2.610; H 0.167 2.058 -1.831"}}, {"species": "Zr", "name": "zirconium atom", "formula": "Zr", "spin": "triplet", "⟨S²⟩_in_ωB97M-V": 2.003, "spins_tried": ["singlet", "triplet", "quintet"], "electronic_energies_of_other_low_spins_over_this_one_kJ_per_mol": {"quintet": {"ωB97M-V": 36.9, "PBE0-D3(BJ)": -5.9, "r²SCAN-D4": -18.3, "ωB97M(2)": 46.5}, "broken-symmetry singlet (a mixture of spins, with ⟨S²⟩ = 1.00 in ωB97M-V)": {"ωB97M-V": 29.2, "PBE0-D3(BJ)": 21.2, "r²SCAN-D4": 18.5, "ωB97M(2)": 30.2}}, "in_PBE0-D3(BJ)": {"centre's_intrinsic_spin_population": 2.0, "dipole_moment_D": 0.0, "highest_filled_level_eV": -4.56, "orbital_gap_eV": 2.56, "zero_point_energy_kJ_per_mol": 0.0, "entropy_at_298_K_J_per_mol_K": 181, "atoms_Å": "Zr 0.000 0.000 0.000"}}, {"species": "Me", "name": "methyl radical", "formula": "CH3", "smiles": "[CH3]", "spin": "doublet", "⟨S²⟩_in_ωB97M-V": 0.753}], "notes_on_the_results": {"doubts": ["The methods disagree on the spin of ZrMe: the quartet is lower in PBE0-D3(BJ) and r²SCAN-D4. Every value is for the doublet.", "The methods disagree on the spin of Zr: the quintet is lower in PBE0-D3(BJ) and r²SCAN-D4. Every value is for the triplet."]}, "run_times": ["search over shapes, conformers and spins, with the learned potential OrbMol-v2, 2 runs (4 to 5 atoms): 14 to 18 s each on 4 vCPUs (AMD EPYC).", "PBE0-D3(BJ) relaxations and vibrations, in the DFT code, 3 runs (1 to 5 atoms): 14 to 591 s each on 4 vCPUs (AMD EPYC, Intel Xeon).", "single points in four functionals, with PBE0's charges and bond orders, in the DFT code, 6 runs (1 to 5 atoms): 15 to 185 s each on 4 vCPUs (AMD EPYC).", "PBE0 single points without and with spin–orbit coupling, in the DFT code, 3 runs (1 to 5 atoms): 3 to 71 s each on 4 vCPUs (AMD EPYC).", "CCSD(T) in a triple-zeta basis, and MP2 in a quadruple-zeta one, in the DFT code (5 atoms): 119 s on 8 vCPUs (AMD EPYC).", "CCSD(T) in a triple-zeta basis, and MP2 in a quadruple-zeta one, in the DFT code, 2 runs (1 to 4 atoms): 4 to 26 s each on 4 vCPUs (AMD EPYC).", "PBE0-D3(BJ) single points of the two unrelaxed fragments, in the DFT code (1 atoms): 21 s on 4 vCPUs (AMD EPYC)."]}